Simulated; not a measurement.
{"formula": "Li3AlN2", "space_group": "Ia-3", "property": "Seebeck coefficient against doping and temperature", "of": {"carriers": "holes"}, "method": {"name": "Boltzmann equation at a constant relaxation time, on HSE06's bands with spin–orbit coupling, as our own script fitted them to its levels and r²SCAN's", "program": "The DFT code and BoltzTraP2 26.3.1", "known_error": "In our only tests with gaps over 1 eV in r²SCAN, on three oxides and TiCoSb, whose gaps reach 2.2 eV, it fell short of all 14 measured coefficients, typically by a third."}, "notes": ["BoltzTraP2 interpolated the bands from 121 k-points that symmetry leaves distinct, and misses further points near the edges by about 2 meV.", "Each mass is that of one parabolic band with as many holes and the same conductivity or Seebeck coefficient.", "While one sign of carrier conducts, the coefficient depends on how the relaxation time changes with energy, and not on its length. The second set of values has scattering in proportion to the density of states, which in doped crystals missed measurements by more, nearly always falling short, and sometimes had the wrong sign.", "Doping only moves the Fermi level in the static crystal's bands, which is crude at 10²¹ per cm³. Phonon drag and polarons are left out, and whether the crystal can be so doped or so heated isn't calculated.", "The remaining notes are on the crystal's structure and ground state.", "The gap in r²SCAN is typically 20 to 30% too narrow, by our tests."], "caution": "Some of these results are doubtful; see the notes after them.", "structure": {"cell": {"a": 9.425}, "sites": [["Li", "48e", 0.1112, 0.1515, 0.3757], ["Al", "16c", 0.1154, 0.1154, 0.1154], ["N", "8a", 0, 0, 0], ["N", "24d", 0.217, 0, 0.25]], "relaxed_in": "r²SCAN", "starting_structure": "a measured one from the Crystallography Open Database"}, "values": {"net_doping_per_cm3": [1e+18, 1e+19, 1e+20, 1e+21], "seebeck_coefficient_microvolt_per_K": {"300 K": [743, 545, 347, 153], "600 K": [798, 600, 402, 203], "900 K": [833, 634, 436, 238]}, "seebeck_coefficient_with_scattering_by_density_of_states_microvolt_per_K": {"300 K": [708, 510, 313, 123], "600 K": [771, 573, 374, 177], "900 K": [808, 610, 411, 213]}, "conductivity_over_relaxation_time_1e18_per_ohm_m_s": {"300 K": [0.016, 0.16, 1.6, 15], "600 K": [0.012, 0.12, 1.2, 11], "900 K": [0.0092, 0.092, 0.91, 8.6]}, "fermi_level_below_the_valence_band_top_eV": {"300 K": [-0.17, -0.11, -0.04, 0.03], "600 K": [-0.38, -0.26, -0.14, -0.01], "900 K": [-0.62, -0.44, -0.26, -0.07]}, "conductivity_mass_in_electron_masses": {"300 K": [1.7, 1.7, 1.8, 1.9], "600 K": [2.3, 2.3, 2.4, 2.5], "900 K": [3.1, 3.1, 3.1, 3.3]}, "seebeck_mass_in_electron_masses": {"300 K": [6.9, 6.9, 6.9, 6.3], "600 K": [5.3, 5.3, 5.3, 4.9], "900 K": [4.6, 4.6, 4.6, 4.4]}, "highest_power_factor_over_relaxation_time_1e10_W_per_m_K2_s": {"300 K": 36, "600 K": 46, "900 K": 49}, "doping_at_that_power_factor_per_cm3": {"300 K": 8e+20, "600 K": 1e+21, "900 K": 1e+21}, "seebeck_coefficient_at_that_power_factor_microvolt_per_K": {"300 K": 175, "600 K": 203, "900 K": 238}, "gap_of_these_bands_eV": 4.14}, "ground_state": {"method": "r²SCAN", "program": "dft", "energy_above_hull_meV_per_atom": 0, "magnetic_order": "none"}, "notes_on_the_results": {"notes": ["The bands are r²SCAN's, corrected by a fit to HSE06's own levels at 33 k-points. Near the edges the fit misses a point that is left out of it by about 1 meV, on average.", "The bands have a gap of 4.14 eV, against a gap of 3.57 eV in r²SCAN with spin–orbit coupling.", "Within 0.3 eV of their top, the valence bands have maxima at Γ (one valley, shared by 2 bands), at Γ (one valley, 0.02 eV lower), at H (one valley, shared by 2 bands, 0.05 eV lower), at a point near k = (0.3, 0.3, 0.3) (8 valleys, shared by 2 bands, 0.16 eV lower) and further off at other points. Here k is in the reciprocal axes of the conventional cell. Valleys with a barrier of under 15 meV between them count as one.", "The highest power factor is sought among the dopings of 10¹⁷ to 10²¹ per cm³ that give the coefficient the carriers' own sign, and leave the Fermi level within 0.5 eV of the gap. At 600 and 900 K it is still rising at one of those limits."]}, "run_times": {"this_property": ["r²SCAN+SOC single point with band energies, 5 runs (48 atoms, 3×3×3 k-mesh): from 9 s (bands at 3 k-points) to 70 s (bands at 75 k-points) on 16 vCPUs (AMD EPYC), summing to 2.7 min.", "Gaussian-process model of a hybrid's correction to the bands, 3 runs: 1 to 2 s each on 4 vCPUs (Intel Xeon), summing to 4 s.", "HSE06+SOC single point with band energies, 3 runs (48 atoms, 2×2×2 k-mesh, light settings): from 68 s (bands at 9 k-points) to 80 s (bands at 12 k-points) on 32 vCPUs (AMD EPYC), summing to 3.7 min.", "BoltzTraP2, band interpolation and Boltzmann transport (48 atoms, 23 bands, 121 irreducible k-points): 7 s on 4 vCPUs (Intel Xeon).", "BoltzTraP2, band interpolation and search for valleys (48 atoms, 23 bands, 121 irreducible k-points): 3 s on 4 vCPUs (Intel Xeon).", "Together these used 2.7 vCPU-hours."]}}